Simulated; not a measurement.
{"formula": "AgZn2AlS4", "space_group": "I-42m", "property": "surface energy and band edges", "of": {"face": "(1 0 1)", "termination": "half a plane of Ag, with S at 0.70 Å beneath it as cut"}, "method": {"name": "r²SCAN on a slab, with HSE06 for the band edges that are marked so", "program": "dft", "known_error": "In our tests on ten faces, ionisation energies were on average 0.4 eV off in HSE06 and 0.8 in r²SCAN, and up to 1.1 and 1.7 too low (MgO), and seven faces' affinities 0.3 and 0.4 eV off on average, and up to 0.9 and 1.2; the surface energy is untested."}, "notes": ["The band edges are the crystal's own, and leave out the face's states in the gap.", "The cut leaves half of one plane on each side, and a face that ends in a whole plane can have very different values.", "The cut breaks 6.0 Ag–S (2.52 Å) and 6.0 Zn–S (2.35 Å) bonds per nm², for the two new faces together.", "The slab is bare and stoichiometric. A learned potential (PET-OMat) chose its cut and starting positions, from which r²SCAN relaxed it, with its middle held. A reconstruction may have been missed.", "The remaining notes are on the crystal's structure and ground state.", "r²SCAN puts Cu's and Ag's filled d levels too high, so such a compound's gap is typically 0.6 to 1.1 eV too narrow, and can close."], "structure": {"cell": {"a": 5.538, "c": 10.63}, "sites": [["Ag", "2a", 0, 0, 0], ["Zn", "4d", 0, 0.5, 0.25], ["Al", "2b", 0, 0, 0.5], ["S", "8i", 0.2292, 0.2292, 0.3711]], "relaxed_in": "r²SCAN", "starting_structure": "a calculated one from the Alexandria database", "slab": {"atoms": 80, "thickness_A": 24.6, "surface_cell": {"a": 5.54, "b": 11.99, "gamma": 90.0}}}, "values": {"surface_energy_J_per_m2": 0.57, "ionisation_energy_eV": 6.2, "electron_affinity_eV": 3.78, "ionisation_energy_hse06_eV": 6.66, "electron_affinity_hse06_eV": 3.56, "gap_at_face_eV": 2.23, "filled_surface_states_above_valence_top_eV": 0.2, "tensile_surface_stress_averaged_over_directions_N_per_m": -0.2, "outer_atoms_move_out_from_slab_middle_A": {"Ag": -0.75}}, "ground_state": {"method": "r²SCAN", "program": "dft", "energy_above_hull_meV_per_atom": 13, "magnetic_order": "none"}, "run_times": {"this_property": ["The learned potential PET-OMat, first guess at the structure, which DFT may not use (8 atoms): 9 s on 4 vCPUs (AMD EPYC).", "The learned potential PET-OMat, screening and relaxations of candidate slabs, 3 runs (at most 128 atoms): from 37 s (1 face) to 4.7 min (13 faces) on 16 vCPUs, summing to 6.2 min.", "r²SCAN single point, 5 runs (cell with vacuum): from 18 s (40 atoms, 16 k-points) to 52 s (80 atoms, 8 k-points) on 16 vCPUs (AMD EPYC), summing to 2.5 min.", "r²SCAN single point, 7 runs: from 7 s (8 atoms, 80 k-points) to 54 s (32 atoms, 16 k-points, cell with vacuum) on 4 vCPUs, summing to 2.9 min.", "r²SCAN relaxation in a fixed cell (24 atoms, 9 k-points, cell with vacuum, 4 steps): 25 s on 4 vCPUs (Intel Xeon 6975P-C).", "r²SCAN relaxation in a fixed cell, 5 runs (cell with vacuum): from 11 s (24 atoms, 9 k-points, 5 steps) to 60 s (80 atoms, 6 k-points, 6 steps) on 16 vCPUs (AMD EPYC), summing to 2.4 min.", "r²SCAN single point with band energies, 3 runs (cell with vacuum): from 29 s (32 atoms, 16 k-points, bands at 28 k-points) to 1.9 min (80 atoms, 8 k-points, bands at 18 k-points) on 16 vCPUs (AMD EPYC), summing to 3.0 min.", "r²SCAN single point with band energies (8 atoms, 75 k-points, bands at 1 k-point): 11 s on 4 vCPUs (AMD EPYC).", "HSE06 single point with band energies (8 atoms, 75 k-points, bands at 3 k-points): 22 s on 16 vCPUs (AMD EPYC).", "r²SCAN single point (24 atoms, 4 k-points, cell with vacuum): 15 s on 4 vCPUs (AMD EPYC).", "HSE06 single point, 3 runs (cell with vacuum): from 25 s (24 atoms, 4 k-points) to 2.6 min (48 atoms, 6 k-points) on 16 vCPUs (AMD EPYC), summing to 3.7 min.", "Together these used 5.1 vCPU-hours.", "These runs were for 3 cuts of its faces together."]}}